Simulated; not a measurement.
{"formula": "Cu2In2Te3S", "space_group": "C2", "property": "point defect", "of": {"defect": "Te vacancy", "site": ["Te", "2a", 0, 0.759, 0]}, "method": {"name": "DD-RSH-CAM supercell at one k-point, with the atoms held where r²SCAN+rVV10 left them after a search in PBEsol, and corrected for its size", "program": "VASP 6.6.1, with our DFT code for the band gap and the permittivities, and pydefect 0.10.1 for the correction", "known_error": "Seven anion vacancies' levels were 0.2 eV from measured ones on average."}, "notes": ["Those differ slightly, which adds to the error of any difference between the runs, and can by itself fail a check.", "Charges from +2 to −2 were calculated, in a supercell of 48 atoms whose images lie 11.3 Å apart. There, at one mean-value k-point, away from Γ, VASP relaxed 14 defect structures with PBEsol, and then, with r²SCAN+rVV10, the best at each charge that the defect held. A relaxation stops, often at its first step in the second functional, once it is predicted to gain under 4 meV more in the first or 8 meV in the second, and that gain is counted. One that runs out of steps may have up to 50 meV left. The size correction (after Kumagai and Oba) uses a static permittivity of 12.5 to 13.7 by axis, from our DFT code's perturbation theory with r²SCAN. That functional gives this crystal a direct gap of only 0.45 eV, so the permittivity is a rough one, from a coarse k-mesh that avoids the points of high symmetry. Of two sites it is on the one that is lowest at a charge of +2, by 0.31 eV in PBEsol. Its other charges were started only there, and on another site its levels may differ.", "The remaining notes are on the crystal's structure and ground state.", "r²SCAN+rVV10 puts Cu's and Ag's filled d levels too high, so such a compound's gap is typically 0.6 to 1.1 eV too narrow, and can close.", "With spin–orbit coupling a gap in r²SCAN+rVV10 is usually too narrow, so it needn't be nearer the real one than the gap without."], "values": {"host_band_gap_eV": 1.24, "stable_charges": [0], "transition_levels": []}, "structure": {"cell": {"a": 13.473, "b": 6.014, "c": 6.04, "beta": 116.6}, "sites": [["Cu", "4c", 0.1131, 0, 0.8351], ["In", "4c", 0.1203, 0.4564, 0.3844], ["Te", "2a", 0, 0.759, 0], ["Te", "4c", 0.2492, 0.7257, 0.7884], ["S", "2b", 0, 0.2036, 0.5]], "relaxed_in": "r²SCAN+rVV10", "starting_structure": "a calculated one from the Open Quantum Materials Database"}, "ground_state": {"method": "r²SCAN+rVV10", "program": "our DFT code", "energy_above_hull_meV_per_atom": 20, "magnetic_order": "none"}, "notes_on_the_results": {"notes": ["VASP then ran DD-RSH-CAM on six of the defect's structures and on the perfect cell, with the atoms held. Those are the states that were stable in r²SCAN or might become so, and the hybrid hasn't tested any other charge. The valence-band top is the perfect cell's highest level, moved by r²SCAN's step from its k-point to the true top, and the gap of 1.2 eV is DD-RSH-CAM's by our DFT code. These values leave out spin–orbit coupling, which narrows the ground state's gap by 0.12 eV. DD-RSH-CAM's share of exact exchange falls from 100% at short range to 9% at long range, which is the inverse of the crystal's electronic permittivity, and is half way between at 0.4 Å. In our tests DD-RSH-CAM gives Cu₂O its measured gap, but makes those of CuCl, CuBr and CuI 0.5 to 0.8 eV too wide.", "The defect is neutral at every Fermi level, with no level found in the gap. No positive state was found to be stable in the gap (though the crossing (+2/0) lies only 0.05 eV inside the valence band). No negative state was found to be stable in the gap (though the crossing (0/−1) lies only 0.02 eV inside the conduction band).", "Counting from the valence-band top, the study from r²SCAN+rVV10's energies, in HSE06's gap of 1.0 eV, has no level in the gap.", "At a charge of 0, its 2 nearest Cu (at first 2.60 Å away) move about 0.55 Å outwards, and its 2 nearest In (at first 2.82 Å away) move about 0.55 Å inwards."]}, "run_times": {"this_property": ["Our DFT code, r²SCAN DFPT permittivity and Born charges with their ground state (8 atoms, 200 k-points, further k-points of its own for the field's response): 7 s on one H100 GPU.", "Our DFT code, RPA@r²SCAN dielectric matrix at one q-point with its ground state (8 atoms, 4 k-points, 913 empty bands, 150 eV screening cutoff): 24 s on 16 vCPUs (AMD EPYC).", "Our DFT code, DD-RSH-CAM single point (8 atoms, 75 k-points): 2.3 min on 16 vCPUs (Intel Xeon).", "Our DFT code, DD-RSH-CAM's screened stand-in single point with band energies (8 atoms, 75 k-points, bands at 1 k-point): 2.1 min on 16 vCPUs (AMD EPYC).", "Our DFT code, r²SCAN single point, 2 runs (8 atoms): 14 s (50 k-points) and 20 s (200 k-points) on 4 vCPUs.", "Our DFT code, r²SCAN single point with band energies, 3 runs (8 atoms): from 10 s (5×5×5 k-mesh, bands at 4 k-points) to 40 s (96 k-points, bands at 194 k-points) on 4 vCPUs, summing to 67 s.", "Our DFT code, HSE06 single point with band energies (8 atoms, 75 k-points, bands at 1 k-point): 2.0 min on 16 vCPUs (Intel Xeon).", "Our DFT code, HSE06 single point (8 atoms, 75 k-points): 62 s on 16 vCPUs (AMD EPYC).", "Our DFT code, r²SCAN DFPT permittivity and Born charges with their ground state (8 atoms, 48 k-points): 6.6 min on 4 vCPUs (AMD EPYC 9R45).", "Our DFT code, r²SCAN DFPT Γ-point phonons with their ground state (8 atoms, 48 k-points): 29 min on 4 vCPUs (AMD EPYC 9R45).", "pydefect, finite-size charge corrections, 23 runs: 1 to 4 s each on 4 vCPUs (AMD EPYC), summing to 48 s.", "Its runs, timed or not, include those on the perfect crystal, and the semilocal search for the defect's structures."]}}